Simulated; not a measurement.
{"step": "SiH3* → SiH2* + H*", "face": "Cu(111)", "about": "Part of a network of reactions for the thermal atomic layer deposition of Cu on itself. The slab was cut from the crystal at rev-vdW-DF2's lattice (a = 3.608 Å), and is 6.2 Å thick, with its lowest 50% of atoms held. In rev-vdW-DF2's tests of this slab with Cl, CO and an adatom, a finer k-mesh than the energies' moved an energy of adsorption by up to 0.02 eV (1.4%), a wider cell (where the site was the same) by 0.03 eV (2.2%), and more held layers by 0.04 eV (3.0%), where the percentages are of those energies' mean size.", "method": "Plane-wave PAW DFT in our DFT code. rev-vdW-DF2 made the structures and vibrations, from starts that learned potentials proposed, and r²SCAN+rVV10, optB88-vdW and RPBE are single points on those structures. optB88-vdW is close kin to rev-vdW-DF2, so their agreement shows little, and RPBE has no dispersion, so it binds large fragments too weakly. A star marks what is adsorbed. Each fragment is alone in its cell on a clean face, where a film that grows is crowded and rough. Energies are electronic, with no zero-point energy unless they say so. The slab is Cu64, with its lowest 32 atoms held, in a cell of 0.90 nm² by 22.5 Å, with a dipole correction. Its k-mesh is 2×2 shifted for structures and 4×4 shifted for energies, which are extrapolated from a Gaussian smearing of 0.2 eV. Each energy had a search for lower electronic states. rev-vdW-DF2's also tested for a magnet, and the other methods have spin only where it found one. Wavenumbers are with the slab held still, so by the reduced mass the stretch of a bond to one of its atoms is too low, by up to about half where that atom is much the lighter. Reactants and products are each at their lowest found, and apart, from runs that aren't among those timed here. Atoms count as bonded within 1.22 times the sum of their covalent radii plus 0.1 Å, and hollows of different stacking aren't told apart.", "search": "The learned potential PET-MAD began 18 scans and 40 guesses with the bonds half made, and refined the lowest, which it also tried at 24 other places. Another learned potential climbed from 32 copies of the lowest tops. DFT tried 4 of the lowest paths, and a lower one may exist. Moves between sites and conformers are taken to be faster than the step. One calculator jumped between all these structures, which is the likely cause of any warning on its trajectory's energy.", "known_errors": ["Against 15 barriers of small molecules on Ru, Rh, Ir and NiAl, derived from measurements (three are those of functionals that match molecular beams, one of them RPBE), the mean absolute error was 0.41 eV (46% of the mean size) in rev-vdW-DF2, 0.50 (55%) in r²SCAN+rVV10, 0.35 (39%) in optB88-vdW and 0.16 (18%) in RPBE. On average rev-vdW-DF2 put the 7 from the gas 0.56 eV (77%) too low, the 5 splittings on the surface 0.29 eV (31%) too low and the 3 recombinations 0.28 eV (22%) too high. In rev-vdW-DF2, 29 differences between them of over 0.2 eV (0.87 on average) were 58% off, and 86% had the right sign. So rev-vdW-DF2 missed our pass mark (0.2 eV and 25%, with differences under 50% off and 85% right in sign). RPBE met it. Trends between faces are barely tested. No measured case had a halogen, a precursor or a large ligand, or was on Mo or a silicide.", "A random 162 steps were searched again on PET-MAD alone, about three times as hard and from another seed. In rev-vdW-DF2 its top was over 0.1 eV lower (about 14% of a typical barrier) in 24, and that much higher in 11. Only 10 of the lower ones were converged saddles that lead to the products, and those were at most 0.5 eV lower.", "As a test of the program alone, VASP made r²SCAN+rVV10 single points on the same structures for 1099 steps of smaller fragments without spin. Its barriers differed from our DFT code's by a mean 0.004 eV (0.6% of their mean size), and by at most 0.03."], "outcome": "The top is a saddle that was converged on DFT's forces, with a negative curvature along its mode. DFT relaxations from its two sides gave the structures before and after it. Those could stop at 0.05 eV/Å, so either may be a shelf and no true minimum.", "top_above_the_reactants_eV": {"rev-vdW-DF2": 0.38, "r²SCAN+rVV10": 0.28, "optB88-vdW": 0.48, "RPBE": 0.5, "range": "0.22 eV, 54% of their mean size (0.20 eV without RPBE)"}, "reaction_energy_eV": {"rev-vdW-DF2": 0.1, "r²SCAN+rVV10": -0.04, "optB88-vdW": 0.18, "RPBE": 0.2, "range": "0.24 eV, 185% of their mean size (0.22 eV without RPBE)", "signs": "differ"}, "rates": {"about": "By transition-state theory, at kT/h over the highest in free energy of the top and the two sides, with no tunnelling, diffusion or count of equivalent paths. Where two fragments meet, a constant is per site, and is to be multiplied by both coverages. The adsorbate's atoms vibrate harmonically on a rigid slab, with imaginary modes and those under 50 cm⁻¹ raised to that, which understates the entropy of what is loosely bound.", "°C": [200, 300, 400], "forward": {"rev-vdW-DF2_zero_point_change_to_the_top_eV": -0.08, "rev-vdW-DF2_prefactor_over_the_top_at_300_°C_per_s": "2.0e+12", "log10_rate_constant_per_s": {"rev-vdW-DF2": [9.1, 9.7, 10.1], "r²SCAN+rVV10": [10.1, 10.5, 10.8], "optB88-vdW": [8.1, 8.8, 9.4], "RPBE": [7.8, 8.6, 9.2], "range": [2.3, 1.9, 1.6], "range_without_RPBE": [2.0, 1.7, 1.4]}}, "backward": {"rev-vdW-DF2_zero_point_change_to_the_top_eV": -0.04, "rev-vdW-DF2_prefactor_over_the_top_at_300_°C_per_s": "9.9e+12", "log10_rate_constant_per_s": {"rev-vdW-DF2": [10.4, 10.9, 11.2], "r²SCAN+rVV10": [10.0, 10.6, 11.0], "optB88-vdW": [10.2, 10.8, 11.1], "RPBE": [10.1, 10.7, 11.1], "range": [0.4, 0.3, 0.2], "range_without_RPBE": [0.4, 0.3, 0.2]}}}, "in_rev-vdW-DF2": {"apart": {"SiH3*": "Si to 3 Cu; H to 1 Cu", "H*": "H to 3 Cu", "SiH2*": "Si to 3 Cu; H to 1 Cu"}, "along_the_path": {"before": {"eV_against_the_top_on_the_structures_mesh": -0.31, "parting_Si1–H3_Å": 1.58, "bonded": "Si to 3 Cu; H to 1 Cu (×2)"}, "top": {"eV_against_the_top_on_the_structures_mesh": 0.0, "parting_Si1–H3_Å": 2.16, "bonded": "Si to 3 Cu; H to 1 Cu (×2)"}, "after": {"eV_against_the_top_on_the_structures_mesh": -0.14, "parting_Si1–H3_Å": 2.96, "bonded": "Si to 3 Cu; H to 3 Cu; H to 1 Cu"}}, "at_the_top": {"bonds_to_the_slab_Å": {"Si1–Cu(s)": [2.29, 2.29, 2.37], "H3–Cu(s)": [1.64], "H4–Cu(s)": [1.75]}, "own_bonds_Å": {"Si1–H2": 1.5, "Si1–H4": 1.6}, "bader_charge_e": -0.05, "bader_charges_e": {"Si1": 1.38, "H2": -0.61, "H3": -0.25, "H4": -0.57}, "work_function_eV": {"clean": 5.02, "with_it": 4.71}, "d_band_centre_of_the_bonded_atoms_when_clean_eV": -2.44, "largest_move_of_a_slab_atom_Å": 0.16, "wavenumbers_cm-1": "585i 162 177 297 381 440 472 552 1087 1301 1593 2110", "structure_Å": "Si1 0.00 0.00 1.75; H2 0.17 -0.30 3.20; H3 -1.08 -1.77 1.18; H4 -1.42 0.73 1.80; Cu(s) 0.00 -1.47 -0.01; Cu(s) -1.38 0.93 0.06; Cu(s) 1.29 0.84 0.04"}}, "run_times": ["a search for a fragment's poses with the learned potential PET-MAD (68 atoms): 91 s on 16 vCPUs (Intel Xeon).", "a search for a step's saddles with the learned potential PET-MAD (68 atoms): 493 s on 16 vCPUs (AMD EPYC).", "rev-vdW-DF2 search for a saddle and its ends in our DFT code, with the learned potential PET-MAD choosing the steps, 2 runs (68 atoms): 221 to 427 s each on 16 vCPUs (AMD EPYC).", "rev-vdW-DF2 relaxation of a slab in our DFT code (64 atoms): 33 s on 16 vCPUs (AMD EPYC).", "rev-vdW-DF2 single point on a slab in our DFT code, with a search for lower electronic states, 3 runs (64 to 68 atoms): 61 to 364 s each on 16 vCPUs (AMD EPYC, Intel Xeon).", "r²SCAN+rVV10 single point on a slab in our DFT code, with a search for lower electronic states, 2 runs (64 to 68 atoms): 156 to 199 s each on 16 vCPUs (AMD EPYC).", "optB88-vdW single point on a slab in our DFT code, with a search for lower electronic states, 2 runs (64 to 68 atoms): 51 to 57 s each on 16 vCPUs (AMD EPYC).", "RPBE single point on a slab in our DFT code, with a search for lower electronic states, 2 runs (64 to 68 atoms): 42 to 68 s each on 16 vCPUs (AMD EPYC, Intel Xeon).", "searches for saddles and their ends with a learned potential, and not DFT (68 atoms): 15 s on one shared H100.", "rev-vdW-DF2 force constants of an adsorbate by finite differences in our DFT code (68 atoms): 769 s on 16 vCPUs (Intel Xeon)."]}